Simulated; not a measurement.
{"material": "amorphous SiO₂/largely crystalline HfO₂ with an oxide layer of 50% Lu and 50% Mg", "family": "dipole layers between amorphous silica and largely crystalline hafnia", "design": {"dopant": "Mg", "codopant": "Lu", "share": 50}, "added_cations_1e14_per_cm2": {"Lu": 3.63, "Mg": 3.63}, "method": "Learned potentials made this structure. NEP89 quenched the two films, and PET-MAD relaxed them, and then, with every mass set to 25 u, melted the middle of the stack at 5000 K, held it at 3200 K for 4.5 ps, cooled it to 1400 K in 9 ps and then to 100 K, and relaxed it. r²SCAN at 500 eV (PAW, Γ point, dipole correction) then relaxed it for up to 12 steps, towards 0.12 eV/Å. Atoms tagged 0 stayed where the potentials put them, and those tagged 2 moved as one body. The undoped stacks' and crystalline oxides' values were calculated beforehand in the DFT code, with the same PAW files. A threshold shift is the vacuum step of a blank, which is the same stack with a layer of HfO₂, less this stack's.", "check_against_measurements": "This method missed its check: for six elements, differences between mean shifts were 0.32 V off, where 0.25 was allowed and predicting no change gives 0.44. That supports a large change's direction, and not its size. The other quantities are unchecked. No measured shift was compared for Lu.", "limits": "There is no silicon channel, gate metal or fixed charge, and the layer was put at the interface by hand. The potentials have no explicit long-range electrostatics. PET-MAD's energies favour large dipoles more than r²SCAN's do, so it probably exaggerates differences between layers. The slab's free faces can set its gap. The melt's height is fixed by an assumed volume for each oxide, which the added thickness mostly repeats.", "note": "This is one small glass. Its step scatters from glass to glass by 0.6 to 1.2 V, depending on the layer, so only the mean of many is a prediction. A state's shares are as the DFT code divides it among the atoms, and another division would give other shares.", "zero_of_the_shifts": "The blank only adds HfO₂ to HfO₂, which should shift nothing, yet its vacuum step lies 0.26 ± 0.05 V from that of the stack with no layer, for an unknown cause. So the zero of these shifts is unsure by about that much, and those from the blank were mostly more negative than the measured ones.", "threshold_shift_of_all_cells_V": {"mean": -0.289, "standard_error": 0.077, "cells": 128, "mean_from_the_stack_with_no_layer": -0.025}, "r2SCAN": {"vacuum_step_hafnia_less_silica_eV": -1.785, "slab_gap_eV": 3.487, "highest_filled_state_shares": {"Si": 0.03, "O": 0.94, "Hf": 0.0, "Lu": 0.02, "Mg": 0.01}, "lowest_empty_state_shares": {"Si": 0.0, "O": 0.41, "Hf": 0.56, "Lu": 0.03, "Mg": 0.0}, "threshold_shift_V": 0.381, "largest_force_left_eV_per_angstrom": 0.436, "dopants": {"Lu": {"effective_coordination_number": 4.93, "oxygen_bond_angstrom": 2.205, "share_of_its_oxygens_on_Si": 0.45, "share_of_its_oxygens_on_Hf": 0.55}, "Mg": {"effective_coordination_number": 3.95, "oxygen_bond_angstrom": 1.999, "share_of_its_oxygens_on_Si": 0.71, "share_of_its_oxygens_on_Hf": 0.36}}, "Si_O_Si_bridges": 39, "oxygens_on_one_Si": 18, "O_O_bonds": 0}, "structure_from_the_learned_potentials": {"cell_angstrom": [10.5, 10.5, 28.0], "elements": "Si O Si O O Si Si O Si O O O O Si O Si O O O O Si O Si O O Si Si Si O O O O Si O O Si O O O Si O O O Si O Si O O O O O O O Si Si O O O O O O O Si Si Si O Si O O Si O O O Hf O O O Hf Hf O Hf O O O O O O O O O O Hf O O O Hf O O O Hf O O O O O Hf O O O Hf O Hf O Hf Hf O Hf O O O O O Hf Hf O Hf Hf O O O Hf O Hf Hf O O Hf O O O Hf O Hf Hf O Lu O O Mg Mg O O Lu O O O O Mg O Lu Lu Mg", "tags": "000011000110111111111010000111101010110101001101010011001110000000001100122111212212122122211111112122112221221221221211122211112212211221222111111111111111111111", "positions_angstrom": [[4.75, 7.036, 8.464], [2.42, 5.132, 5.718], [0.911, 1.338, 5.983], [9.968, 1.146, 5.214], [8.121, 8.914, 10.908], [7.28, 5.625, 9.142], [4.015, 5.354, 6.095], [6.361, 6.863, 8.674], [9.177, 10.267, 5.647], [10.028, 8.098, 9.326], [6.018, 9.966, 11.74], [8.077, 5.046, 7.816], [0.837, 4.606, 12.996], [3.543, 0.749, 10.538], [6.401, 4.772, 10.21], [9.166, 7.681, 10.588], [0.417, 4.319, 10.258], [5.465, 1.668, 16.495], [4.467, 0.896, 9.198], [9.897, 1.526, 18.019], [1.709, 4.704, 9.27], [4.184, 5.686, 7.704], [3.048, 8.272, 10.687], [8.884, 2.545, 7.928], [4.571, 6.675, 5.307], [6.017, 2.934, 6.07], [1.333, 4.062, 6.311], [7.339, 10.469, 11.003], [3.541, 9.723, 11.141], [4.312, 4.072, 12.903], [2.011, 1.171, 10.199], [9.097, 10.41, 7.287], [0.017, 3.874, 11.778], [2.568, 8.235, 5.326], [4.081, 1.752, 11.668], [8.727, 3.839, 6.955], [0.578, 10.143, 11.85], [7.034, 0.833, 9.619], [7.56, 3.459, 5.866], [5.96, 2.572, 15.164], [10.188, 4.301, 6.318], [3.034, 4.587, 10.121], [1.618, 2.688, 5.477], [0.97, 7.788, 8.679], [2.074, 8.647, 9.441], [0.573, 0.913, 10.923], [4.386, 8.223, 7.403], [8.34, 0.614, 12.095], [6.209, 0.022, 7.322], [9.921, 0.836, 9.73], [0.701, 8.116, 7.144], [10.209, 9.089, 5.126], [1.354, 6.234, 8.81], [10.452, 5.711, 17.076], [6.171, 10.5, 5.692], [0.667, 1.459, 7.582], [8.367, 6.288, 10.231], [9.27, 5.214, 18.122], [4.276, 7.381, 9.957], [5.818, 1.536, 5.231], [7.659, 10.104, 5.116], [1.819, 3.884, 7.833], [4.148, 8.184, 5.781], [5.887, 1.155, 8.432], [1.2, 8.951, 5.84], [4.926, 4.071, 5.678], [9.696, 1.158, 8.172], [5.078, 9.391, 5.191], [7.457, 2.051, 14.735], [3.907, 2.534, 13.067], [1.77, 10.483, 5.852], [5.759, 2.565, 7.641], [9.961, 10.09, 16.358], [4.233, 2.48, 22.459], [0.233, 9.484, 20.871], [1.412, 6.144, 17.668], [8.918, 3.968, 12.186], [8.731, 1.33, 16.236], [6.899, 7.73, 21.356], [2.476, 2.354, 13.776], [4.236, 5.979, 22.458], [3.09, 0.731, 22.881], [4.144, 1.064, 18.675], [5.532, 7.728, 22.829], [1.423, 7.702, 14.443], [0.235, 5.982, 20.871], [5.483, 9.482, 20.872], [0.195, 2.24, 11.868], [0.28, 4.23, 22.826], [8.009, 2.48, 21.068], [8.011, 5.98, 21.066], [10.467, 10.11, 18.409], [7.691, 2.597, 17.43], [7.295, 10.125, 16.581], [5.373, 5.85, 17.78], [1.896, 7.788, 16.242], [5.829, 4.139, 15.406], [0.122, 4.632, 15.917], [8.339, 4.23, 22.879], [7.215, 5.986, 18.367], [5.48, 2.481, 20.872], [3.091, 7.731, 22.88], [5.42, 8.565, 14.869], [6.854, 7.644, 19.324], [0.23, 2.479, 20.868], [9.485, 2.479, 22.455], [3.089, 4.231, 22.884], [1.705, 0.628, 19.207], [5.531, 4.229, 22.828], [9.488, 9.479, 22.459], [6.947, 0.864, 19.284], [9.484, 5.979, 22.456], [0.283, 0.731, 22.828], [3.339, 5.76, 18.401], [1.648, 4.23, 21.355], [2.761, 9.481, 21.069], [5.021, 10.108, 16.012], [5.484, 5.98, 20.871], [1.4, 8.854, 18.062], [4.202, 3.694, 18.348], [8.863, 8.935, 18.353], [8.342, 0.732, 22.883], [4.235, 9.48, 22.458], [6.898, 0.73, 21.357], [3.359, 7.616, 19.156], [6.98, 9.51, 18.63], [8.67, 8.495, 16.03], [6.186, 6.411, 12.67], [2.758, 2.481, 21.07], [2.762, 5.979, 21.069], [5.777, 2.43, 18.461], [5.531, 0.732, 22.83], [1.648, 0.73, 21.354], [1.082, 3.18, 14.889], [10.153, 7.195, 16.42], [8.01, 9.481, 21.075], [1.65, 7.73, 21.354], [7.386, 6.943, 16.547], [8.341, 7.727, 22.882], [0.282, 7.732, 22.827], [6.897, 4.23, 21.354], [7.008, 4.1, 19.259], [3.266, 9.57, 18.664], [2.564, 2.469, 18.444], [2.695, 7.16, 11.789], [4.432, 5.441, 11.376], [8.374, 8.759, 14.109], [9.931, 7.443, 11.978], [8.762, 2.175, 13.115], [1.086, 6.691, 12.845], [3.144, 9.597, 16.481], [1.958, 2.606, 16.609], [9.064, 3.18, 19.012], [1.879, 4.185, 19.236], [4.984, 1.793, 14.1], [3.451, 6.5, 16.37], [5.183, 9.25, 17.8], [9.562, 9.411, 12.655], [9.996, 2.012, 14.784], [5.435, 6.203, 15.628], [6.498, 8.438, 13.039], [7.529, 5.245, 11.827]]}, "structure_after_r2SCAN": {"cell_angstrom": [10.5, 10.5, 28.0], "elements": "Si O Si O O Si Si O Si O O O O Si O Si O O O O Si O Si O O Si Si Si O O O O Si O O Si O O O Si O O O Si O Si O O O O O O O Si Si O O O O O O O Si Si Si O Si O O Si O O O Hf O O O Hf Hf O Hf O O O O O O O O O O Hf O O O Hf O O O Hf O O O O O Hf O O O Hf O Hf O Hf Hf O Hf O O O O O Hf Hf O Hf Hf O O O Hf O Hf Hf O O Hf O O O Hf O Hf Hf O Lu O O Mg Mg O O Lu O O O O Mg O Lu Lu Mg", "tags": "000011000110111111111010000111101010110101001101010011001110000000001100122111212212122122211111112122112221221221221211122211112212211221222111111111111111111111", "positions_angstrom": [[4.75, 7.036, 8.464], [2.42, 5.132, 5.718], [0.911, 1.338, 5.983], [9.968, 1.146, 5.214], [7.926, 8.882, 10.669], [7.27, 5.62, 9.135], [4.015, 5.354, 6.095], [6.361, 6.863, 8.674], [9.177, 10.267, 5.647], [10.009, 8.066, 9.287], [6.058, 10.178, 11.675], [8.077, 5.046, 7.816], [0.765, 4.7, 12.816], [3.534, 0.739, 10.454], [6.346, 4.808, 10.215], [9.08, 7.734, 10.521], [0.327, 4.379, 10.113], [5.391, 1.838, 16.286], [4.465, 0.83, 9.135], [9.71, 1.674, 17.756], [1.693, 4.716, 9.235], [4.184, 5.686, 7.704], [3.031, 8.302, 10.679], [8.884, 2.545, 7.928], [4.571, 6.675, 5.307], [6.017, 2.934, 6.07], [1.333, 4.062, 6.311], [7.413, 10.51, 10.905], [3.569, 9.736, 11.124], [4.325, 4.058, 12.815], [2.022, 1.192, 10.096], [9.097, 10.41, 7.287], [-0.056, 3.921, 11.618], [2.568, 8.235, 5.326], [4.087, 1.792, 11.528], [8.727, 3.839, 6.955], [0.764, 10.225, 11.848], [7.081, 0.924, 9.563], [7.56, 3.459, 5.866], [5.862, 2.698, 14.937], [10.188, 4.301, 6.318], [2.967, 4.548, 10.156], [1.618, 2.688, 5.477], [0.97, 7.788, 8.679], [2.041, 8.68, 9.455], [0.606, 0.936, 10.866], [4.386, 8.223, 7.403], [8.494, 0.537, 11.965], [6.209, 0.022, 7.322], [9.94, 0.776, 9.707], [0.701, 8.116, 7.144], [10.209, 9.089, 5.126], [1.441, 6.264, 8.796], [10.436, 5.916, 16.806], [6.171, 10.5, 5.692], [0.667, 1.459, 7.582], [8.327, 6.294, 10.237], [9.186, 5.477, 17.79], [4.257, 7.396, 9.951], [5.818, 1.536, 5.231], [7.659, 10.104, 5.116], [1.819, 3.884, 7.833], [4.148, 8.184, 5.781], [5.887, 1.155, 8.432], [1.2, 8.951, 5.84], [4.926, 4.071, 5.678], [9.696, 1.158, 8.172], [5.078, 9.391, 5.191], [7.316, 2.171, 14.425], [3.814, 2.551, 12.903], [1.77, 10.483, 5.852], [5.759, 2.565, 7.641], [9.923, 10.262, 16.051], [3.969, 2.736, 22.06], [-0.031, 9.74, 20.472], [1.412, 6.372, 17.346], [8.859, 3.989, 12.043], [8.591, 1.497, 15.974], [6.635, 7.986, 20.958], [2.353, 2.417, 13.517], [3.971, 6.235, 22.059], [2.826, 0.987, 22.482], [3.963, 1.36, 18.395], [5.268, 7.985, 22.43], [1.061, 8.198, 14.09], [-0.029, 6.238, 20.472], [5.219, 9.739, 20.474], [0.183, 2.307, 11.722], [0.016, 4.486, 22.427], [7.745, 2.736, 20.669], [7.747, 6.237, 20.667], [10.351, 10.277, 18.078], [7.605, 2.851, 17.093], [7.253, 10.324, 16.235], [5.301, 6.057, 17.296], [1.76, 8.075, 15.877], [5.716, 4.257, 15.156], [0.121, 4.84, 15.64], [8.075, 4.487, 22.48], [7.118, 6.238, 17.984], [5.216, 2.738, 20.473], [2.827, 7.987, 22.481], [5.363, 8.773, 14.533], [6.628, 7.894, 18.908], [-0.034, 2.735, 20.469], [9.22, 2.735, 22.057], [2.824, 4.487, 22.485], [1.529, 0.864, 18.844], [5.266, 4.486, 22.43], [9.223, 9.736, 22.06], [6.721, 1.116, 18.904], [9.22, 6.235, 22.057], [0.019, 0.988, 22.429], [3.373, 6.097, 17.941], [1.384, 4.487, 20.956], [2.497, 9.738, 20.67], [4.821, 10.366, 15.513], [5.219, 6.236, 20.472], [1.34, 9.052, 17.744], [3.968, 4.009, 18.127], [8.732, 9.101, 18.033], [8.077, 0.988, 22.484], [3.971, 9.737, 22.059], [6.634, 0.987, 20.959], [3.418, 7.901, 18.732], [6.833, 9.772, 18.232], [8.601, 8.658, 15.797], [6.11, 6.428, 12.791], [2.494, 2.738, 20.671], [2.498, 6.236, 20.67], [5.595, 2.718, 18.14], [5.267, 0.988, 22.431], [1.383, 0.986, 20.955], [0.963, 3.32, 14.599], [10.125, 7.396, 16.156], [7.746, 9.737, 20.676], [1.386, 7.987, 20.956], [7.318, 7.099, 16.151], [8.077, 7.984, 22.484], [0.018, 7.988, 22.428], [6.633, 4.487, 20.956], [6.846, 4.376, 18.875], [3.188, 9.854, 18.31], [2.353, 2.73, 18.155], [2.679, 7.185, 11.783], [4.396, 5.457, 11.312], [8.376, 8.853, 13.897], [9.87, 7.522, 11.897], [8.696, 2.175, 12.892], [1.003, 6.746, 12.732], [2.988, 9.839, 16.048], [1.872, 2.76, 16.287], [8.991, 3.433, 18.666], [1.346, 4.277, 18.865], [4.816, 1.765, 14.003], [3.355, 6.82, 15.88], [5.045, 9.642, 17.386], [10.041, 9.305, 12.913], [9.879, 2.168, 14.557], [5.386, 6.381, 15.119], [6.576, 8.549, 12.804], [7.456, 5.276, 11.839]]}, "run_times": ["melt and quench of 2 cells with the learned potential PET-MAD, 64 runs (162 atoms): 2,270 to 4,951 s each on 4 vCPUs (AMD EPYC, Intel Xeon).", "r²SCAN relaxation, 128 runs (162 atoms): 87 to 965 s each on 16 vCPUs (AMD EPYC, Intel Xeon).", "HSE06 single point, 4 runs (162 atoms): 624 to 1,263 s each on 16 vCPUs (AMD EPYC, Intel Xeon)."]}